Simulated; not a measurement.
{"formula": "Sc6BiP2Te3", "space_group": "C2/m", "property": "plasma frequency and Fermi velocity", "method": {"name": "r²SCAN", "program": "The DFT code and BoltzTraP2 26.3.1", "known_error": "In our tests on 28 metals, its plasma frequencies missed the measured ones by 13% in the median and were mostly too high, most of all in the magnets Fe and FeSn, at 1.7 and 2.6 times the measured."}, "notes": ["BoltzTraP2 interpolated the bands from 1453 irreducible k-points. The sums over the Fermi surface are at 300 K, without spin–orbit coupling. The plasma frequency is Drude's, unscreened. All electrons are taken to have one mean free path λ, which isn't calculated. Correlations that make electrons heavier are left out."], "values": {"plasma_frequency_eV": 2.18, "rms_fermi_velocity_1e5_m_per_s": 3.6, "resistivity_times_mean_free_path_1e-16_ohm_m2": 39.7, "lowest_plasma_frequency_eV": 1.65, "highest_plasma_frequency_eV": 2.95, "resistivity_times_mean_free_path_along_best_axis_1e-16_ohm_m2": 21.5, "resistivity_times_mean_free_path_along_worst_axis_1e-16_ohm_m2": 71.3}, "structure": {"cell": {"a": 17.741, "b": 3.993, "c": 8.183, "beta": 104.05}, "sites": [["Sc", "4i", 0.1728, 0, 0.1291], ["Sc", "4i", 0.1786, 0, 0.5635], ["Sc", "4i", 0.4803, 0, 0.7386], ["Bi", "2a", 0, 0, 0], ["P", "4i", 0.3298, 0, 0.659], ["Te", "2c", 0, 0, 0.5], ["Te", "4i", 0.3389, 0, 0.1647]], "relaxed_in": "r²SCAN", "starting_structure": "a calculated one from the Alexandria database"}, "ground_state": {"method": "r²SCAN", "program": "dft", "energy_above_hull_meV_per_atom": 49, "magnetic_order": "none"}, "notes_on_the_results": {"notes": ["The plasma frequency is 2.95 eV along b, 1.69 at 26° from the normal to the ab plane and 1.65 at 4° from [10−1], with a root mean square of 2.18. On their own k-mesh, these sums have 0.33 states per eV and atom at the Fermi level.", "The resistivity times λ is 21.5 × 10⁻¹⁶ Ω m² along b, 66.4 at 7° from [101] and 71.3 at 20° from c, with a harmonic mean of 39.7."]}, "run_times": {"this_property": ["r²SCAN single point with band energies, 7 runs (12 atoms, 160 k-points): from 9 s (bands at 86 k-points) to 45 s (bands at 320 k-points) on 16 vCPUs, summing to 3.1 min.", "BoltzTraP2, band interpolation and Boltzmann transport, 4 runs (12 atoms, 5 bands): from 3 s (86 irreducible k-points) to 9 s (1,453 irreducible k-points) on 4 vCPUs (Intel Xeon), summing to 20 s.", "Together these used 51 vCPU-minutes."]}}